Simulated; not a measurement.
{"formula": "La3AgGeS7", "space_group": "P6_3", "property": "second-order optical susceptibility", "method": {"name": "r²SCAN perturbation theory to third order, for the electrons at low frequency with the ions held", "program": "The DFT code, with our own scripts for the figures over directions", "known_error": "In our tests on 17 crystals with gaps over 1.5 eV in r²SCAN, a main entry was typically 15% from the one measured with infrared light and at worst 3 times it, in NaNO₂, and small entries were far rougher."}, "notes": ["The response has local fields but no excitons, and keeps r²SCAN's own gap, which is about 2.3 eV on its k-mesh, though a mesh can miss the band edges.", "d is half of χ⁽²⁾, in Voigt's notation with x along a and z along c. Symmetry, and Kleinman's at low frequency, gives the entries that aren't listed, and all change sign in the inverted crystal.", "A powder's d is Kurtz and Perry's root mean square over orientations, which ignores phase matching. The largest d is a size, without its sign.", "The remaining notes are on the crystal's structure and ground state.", "r²SCAN puts Cu's and Ag's filled d levels too high, so such a compound's gap is typically 0.6 to 1.1 eV too narrow, and can close."], "values": {"powder_d_pm_per_V": 5.2, "largest_d_with_pump_and_harmonic_polarised_alike_pm_per_V": 5.87, "light_polarised_for_that_d": "at θ = 57° from z, at any φ", "d_pm_per_V": {"d31": 5.54, "d33": -3.1}, "refractive_indices_for_light_polarised": {"across c": 2.59, "along c": 2.584}, "miller_ratio_pm_per_V": 0.028}, "structure": {"cell": {"a": 10.502, "c": 5.877}, "sites": [["Ag", "2a", 0, 0, 0], ["La", "6c", 0.1238, 0.359, 0.0424], ["Ge", "2b", "1/3", "2/3", 0.6284], ["S", "2b", "1/3", "2/3", 0.2566], ["S", "6c", 0.0908, 0.2646, 0.5275], ["S", "6c", 0.1114, 0.5892, 0.7787]], "relaxed_in": "r²SCAN", "starting_structure": "a calculated one from the Materials Project"}, "ground_state": {"method": "r²SCAN", "program": "dft", "energy_above_hull_meV_per_atom": 0, "magnetic_order": "none"}, "notes_on_the_results": {"notes": ["Miller's ratio is the powder's d over the cube of the mean linear susceptibility. The run bounds its own numerical error at 0.01 pm/V in an entry of d."]}, "run_times": {"this_property": ["r²SCAN DFPT Raman tensors and χ⁽²⁾ with their ground state (24 atoms, 36 k-points, further k-points of its own for the field's response): 5.1 min on 16 vCPUs (AMD EPYC)."]}}